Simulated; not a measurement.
{"formula": "Y2MgBi", "space_group": "P4/mmm", "property": "orbital make-up of the electronic states", "method": {"name": "r²SCAN+rVV10, with Löwdin's projections of the states", "program": "our DFT code", "known_error": "In our tests on 61 crystals, our DFT code and VASP agreed within 0.05 eV on a centre and 1 point on a share nine times in ten, but another choice of orbitals often changes a share by 10 to 60% of itself, and typically moves a centre by 0.1 eV, or by 0.3 for an early metal's d and 0.7 for a metal's p."}, "notes": ["Our DFT code projects the states on free atoms' orbitals, made orthogonal by Löwdin's method, and our own script averages over energy, so counts and shares are approximate.", "A shell's centre is the mean energy of the middle 80% of its filled states, over all its element's atoms, and its marks are the means around their 10% and 90% points. Its count includes its share of the bonds, so a formally empty shell has one too.", "Energies are from the Fermi level, and states are counted down to −17 eV. A shell may have gaps between its marks, so its centre is a mean and needn't be a level. Weight in a distant band can pull a mark far out, and the centre too.", "Densities of states are of both spins, and are converged to about 5%, except beside narrow peaks and in dips. Those at the Fermi level are averaged over about 0.1 eV, so beside a steep edge they take in its tail.", "The rest of the states lies in shells that aren't named, such as most elements' outer s, or in no orbital, as between the atoms. Most metals' empty p shells aren't projected on, so their neighbours' counts and shares take in part of that weight.", "The d shell of Y is wide enough to take in part of the neighbours' states, so its weight in the filled states and at the Fermi level can be too high.", "These states are calculated without spin–orbit coupling, which would split Bi 6p.", "The remaining notes are on the crystal's structure and ground state.", "r²SCAN+rVV10 can give a metal moments that are too large, or that the real one lacks, and can choose the wrong order."], "values": {"filled_shells": {"Y 4d": {"electrons_per_atom": 2.3, "centre_eV": -1.68, "lower_mark_eV": -5.0, "upper_mark_eV": -0.4}, "Bi 6s": {"electrons_per_atom": 1.6, "centre_eV": -11.28, "lower_mark_eV": -11.7, "upper_mark_eV": -9.4}, "Bi 6p": {"electrons_per_atom": 3.9, "centre_eV": -2.88, "lower_mark_eV": -4.5, "upper_mark_eV": -1.1}}, "states_at_the_fermi_level_per_eV_per_atom": 0.15, "mean_states_per_eV_per_atom_in_ranges_from_the_fermi_level": {"−1.5 to 0 eV": 0.66, "−0.3 to 0 eV": 0.29, "0 to 0.3 eV": 0.16, "0 to 1.5 eV": 0.76}, "shares_at_the_fermi_level_percent": {"Y 4d": 75, "Bi 6s": 3, "Bi 6p": 3, "the rest": 20}, "states_at_the_fermi_level_per_eV_per_atom_of_its_element": {"Y 4d": 0.23, "Bi 6s": 0.017, "Bi 6p": 0.017}}, "structure": {"cell": {"a": 4.039, "c": 6.73}, "sites": [["Y", "2g", 0, 0, 0.2543], ["Mg", "1c", 0.5, 0.5, 0], ["Bi", "1d", 0.5, 0.5, 0.5]], "relaxed_in": "r²SCAN+rVV10", "starting_structure": "a calculated one from the Alexandria database"}, "ground_state": {"method": "r²SCAN+rVV10", "program": "our DFT code", "energy_above_hull_meV_per_atom": 80, "magnetic_order": "antiferromagnetic"}, "notes_on_the_results": {"notes": ["Within 1.5 eV of the Fermi level the density of states, per eV and atom and averaged over about 0.1 eV, is highest (1.20) at +1.40 eV. Within 1.5 eV of the Fermi level it is lowest (0.15) at +0.05 eV."]}, "run_times": {"this_property": ["Our DFT code, r²SCAN+rVV10 single point with density of states (8 atoms, 270 k-points, 1,280-point k-mesh for the density of states, spin-polarised): 43 s on 16 vCPUs (Intel Xeon)."]}}